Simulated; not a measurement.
{"formula": "Cu2InAlSe3S", "space_group": "P1", "property": "refractive index and optical absorption", "method": {"name": "r²SCAN by independent particles, moved to HSE06's gap, without excitons, local fields, phonons or spin–orbit coupling", "program": "dft", "known_error": "In our tests on 54 crystals with direct gaps over 1.2 eV, it missed the refractive index measured below the gap by 3% on average, while Abbe numbers were about a quarter too high, and absorption near the edge was often only half the measured."}, "notes": ["The onsets share the error of HSE06's gap. In our tests on 80 compounds of Cu or Ag, HSE06 missed the measured gap by 0.35 eV on average, and was usually too narrow.", "The remaining notes are on the crystal's structure and ground state.", "r²SCAN puts Cu's and Ag's filled d levels too high, so such a compound's gap is typically 0.6 to 1.1 eV too narrow, and can close."], "caution": "Some of these results are doubtful; see the notes after them.", "structure": {"cell": {"a": 5.62, "b": 5.626, "c": 6.855, "alpha": 113.94, "beta": 113.94, "gamma": 90.16}, "sites": [["Cu", "1a", 0, 0, 0], ["Cu", "1a", 0.2374, 0.7029, 0.472], ["In", "1a", 0.7251, 0.2295, 0.4848], ["Al", "1a", 0.4758, 0.473, 0.9921], ["Se", "1a", 0.1289, 0.624, 0.7517], ["Se", "1a", 0.5946, 0.0918, 0.7514], ["Se", "1a", 0.8626, 0.8275, 0.2236], ["S", "1a", 0.3441, 0.3604, 0.2231]], "relaxed_in": "r²SCAN", "starting_structure": "a calculated one from the Open Quantum Materials Database"}, "values": {"refractive_index_at_long_wavelengths": 2.67, "electronic_permittivity": 7.11, "refractive_index_at_589_nm": 2.95, "refractive_index_at_589_nm_by_polarisation": {"at 21° from c": 2.93, "at 31° from a": 2.95, "at 34° from b": 2.97}, "birefringence_at_long_wavelengths": 0.043, "birefringence_at_589_nm": 0.045, "abbe_number": null, "onset_of_direct_absorption_at_1_per_μm_eV": 1.65, "onset_above_band_gap_eV": 0.06, "onset_of_direct_absorption_at_10_per_μm_eV": 2.69, "direct_absorption_at_589_nm_per_μm": 4.9, "efficiency_of_an_ideal_solar_cell_0.5_μm_thick_by_direct_absorption_percent": 28.4}, "ground_state": {"method": "r²SCAN", "program": "dft", "energy_above_hull_meV_per_atom": 24, "magnetic_order": "none"}, "notes_on_the_results": {"notes": ["Every transition is moved up by 0.79 eV, which makes the least direct gap 1.59 eV, as in HSE06. That is also its band gap.", "The transition across r²SCAN's least direct gap, at Γ, is allowed: its Kane energy 2|p|²/m is 1.51 eV, as a mean over polarisations. Another strong transition lies only 0.08 eV higher, and isn't counted.", "Some polarisation reaches 1 per μm at 1.60 eV, and at 1.71 eV all of them do, a spread of 0.10 eV. The first polarisation lies at 56° from b and the last at 29° from c, 88° apart.", "Up to 9 eV, the mean ε₂, smoothed, has peaks of 5.8 at 3.0 eV, 8.6 at 5.9 eV and 9.5 at 7.5 eV.", "Light of 589 nm lies above the direct gap, so the index there is the real part of a complex one, which we haven't tested and which can change fast with the wavelength. The mean index rises by 0.1209 from 656 to 486 nm, for an Abbe number of 16.1, which doesn't count, since the crystal absorbs at or near those wavelengths.", "Sunlight (AM1.5G) offers 25.8 mA/cm² above the band gap of 1.59 eV, of which a film 500 nm thick on a mirror, with no reflection at its front, absorbs 23.9. With only the radiative loss of a perfect absorber with that gap, a film's efficiency would be 28.4%."]}, "run_times": {"this_property": ["HSE06 single point (8 atoms, 100 k-points): 23 s on 16 vCPUs (AMD EPYC).", "r²SCAN single point with independent-particle optics (8 atoms, 225 k-points, 34 empty bands): 11 min on 4 vCPUs (AMD EPYC).", "r²SCAN single point with independent-particle optics (8 atoms, 225 k-points, 1 k-point for the optics, 13 empty bands): 23 s on 16 vCPUs (AMD EPYC).", "Together these used 55 vCPU-minutes."]}}